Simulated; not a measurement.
{"step": "Rh(cyclo[CCH2CH2CHCHCH2CH2CH])* → Rh* + cyclo[CCH2CH2CHCHCH2CH2CH]*", "face": "Rh(211)", "about": "Part of a network of reactions for the thermal atomic layer deposition of Rh on itself. The slab was cut from the crystal at rev-vdW-DF2's lattice (a = 3.811 Å), and is 8.4 Å thick, with its lowest 50% of atoms held. It has (111) terraces three atoms wide, between (100) steps. In rev-vdW-DF2's tests of this slab with Cl, CO and an adatom, a finer k-mesh than the energies' moved an energy of adsorption by up to 0.02 eV (1.3%), a wider cell (where the site was the same) by 0.006 eV (0.4%), and more held layers by 0.03 eV (1.7%), where the percentages are of those energies' mean size. The clean slab has no moment in rev-vdW-DF2, but r²SCAN+rVV10 has a magnetic state that is 2 meV an atom lower, which isn't used.", "method": "Plane-wave PAW DFT in our DFT code. rev-vdW-DF2 made the structures and vibrations, from starts that learned potentials proposed, and r²SCAN+rVV10, optB88-vdW and RPBE are single points on those structures. optB88-vdW is close kin to rev-vdW-DF2, so their agreement shows little, and RPBE has no dispersion, so it binds large fragments too weakly. A star marks what is adsorbed. Each fragment is alone in its cell on a clean face, where a film that grows is crowded and rough. Energies are electronic, with no zero-point energy unless they say so. The slab is Rh72, with its lowest 36 atoms held, in a cell of 1.07 nm² by 27.5 Å, with a dipole correction. Its k-mesh is 2×2 shifted for structures and 3×3 for energies, which are extrapolated from a Gaussian smearing of 0.2 eV. Each energy had a search for lower electronic states. rev-vdW-DF2's also tested for a magnet, and the other methods have spin only where it found one. Wavenumbers are with the slab held still, so by the reduced mass the stretch of a bond to one of its atoms is too low, by up to about half where that atom is much the lighter. Reactants and products are each at their lowest found, and apart, from runs that aren't among those timed here. Atoms count as bonded within 1.22 times the sum of their covalent radii plus 0.1 Å, and hollows of different stacking aren't told apart.", "search": "The learned potential PET-MAD began 32 scans, and refined the lowest, which it also tried at 24 other places. Another learned potential climbed from 32 copies of the lowest tops. DFT tried 2 of the lowest paths, and a lower one may exist. Moves between sites and conformers are taken to be faster than the step. One calculator jumped between all these structures, which is the likely cause of any warning on its trajectory's energy.", "known_errors": ["Against 15 barriers of small molecules on Ru, Rh, Ir and NiAl, derived from measurements (three are those of functionals that match molecular beams, one of them RPBE), the mean absolute error was 0.41 eV (46% of the mean size) in rev-vdW-DF2, 0.50 (55%) in r²SCAN+rVV10, 0.35 (39%) in optB88-vdW and 0.16 (18%) in RPBE. On average rev-vdW-DF2 put the 7 from the gas 0.56 eV (77%) too low, the 5 splittings on the surface 0.29 eV (31%) too low and the 3 recombinations 0.28 eV (22%) too high. In rev-vdW-DF2, 29 differences between them of over 0.2 eV (0.87 on average) were 58% off, and 86% had the right sign. So rev-vdW-DF2 missed our pass mark (0.2 eV and 25%, with differences under 50% off and 85% right in sign). RPBE met it. Trends between faces are barely tested. No measured case had a halogen, a precursor or a large ligand, or was on Mo or a silicide.", "In all 26 whole reactions that were checked against tabulated enthalpies (of metal halides, carbonyls and RuO₄), all four methods put the way from the gaseous precursor to the film too far uphill, by a mean 1.6 to 1.9 eV a molecule (47% to 57% of the mean size). Their spread doesn't show this error, and how it's shared among the steps is unknown.", "A random 162 steps were searched again on PET-MAD alone, about three times as hard and from another seed. In rev-vdW-DF2 its top was over 0.1 eV lower (about 14% of a typical barrier) in 24, and that much higher in 11. Only 10 of the lower ones were converged saddles that lead to the products, and those were at most 0.5 eV lower.", "As a test of the program alone, VASP made r²SCAN+rVV10 single points on the same structures for 1099 steps of smaller fragments without spin. Its barriers differed from our DFT code's by a mean 0.004 eV (0.6% of their mean size), and by at most 0.03."], "outcome": "The top is a saddle that was converged on DFT's forces, with a negative curvature along its mode. DFT relaxations from its two sides gave the structures before and after it. Those could stop at 0.05 eV/Å, so either may be a shelf and no true minimum. It's the highest point of a path of several stages, not all of which DFT followed. The saddle's mode hardly changes the reacting Rh–C distance, so it's mainly another motion, such as a turn, a slide or an approach to the slab.", "top_above_the_reactants_eV": {"rev-vdW-DF2": 1.51, "r²SCAN+rVV10": 1.5, "optB88-vdW": 1.53, "RPBE": 1.93, "range": "0.43 eV, 27% of their mean size (0.03 eV without RPBE)"}, "reaction_energy_eV": {"rev-vdW-DF2": 0.2, "r²SCAN+rVV10": 0.15, "optB88-vdW": 0.28, "RPBE": 0.44, "range": "0.29 eV, 108% of their mean size (0.13 eV without RPBE)", "signs": "agree"}, "rates": {"about": "By transition-state theory, at kT/h over the highest in free energy of the top and the two sides, with no tunnelling, diffusion or count of equivalent paths. Where two fragments meet, a constant is per site, and is to be multiplied by both coverages. The adsorbate's atoms vibrate harmonically on a rigid slab, with imaginary modes and those under 50 cm⁻¹ raised to that, which understates the entropy of what is loosely bound.", "°C": [200, 300, 400], "forward": {"rev-vdW-DF2_zero_point_change_to_the_top_eV": -0.1, "rev-vdW-DF2_prefactor_over_the_top_at_300_°C_per_s": "3.2e+12", "log10_rate_constant_per_s": {"rev-vdW-DF2": [-2.5, 0.1, 2.0], "r²SCAN+rVV10": [-2.5, 0.2, 2.0], "optB88-vdW": [-2.7, 0.0, 1.9], "RPBE": [-7.0, -3.5, -1.1], "range": [4.5, 3.7, 3.1], "range_without_RPBE": [0.2, 0.2, 0.1]}}, "backward": {"rev-vdW-DF2_zero_point_change_to_the_top_eV": -0.03, "rev-vdW-DF2_prefactor_over_the_top_at_300_°C_per_s": "4.5e+12", "log10_rate_constant_per_s": {"rev-vdW-DF2": [-1.0, 1.4, 3.1], "r²SCAN+rVV10": [-1.5, 1.0, 2.7], "optB88-vdW": [-0.4, 1.9, 3.5], "RPBE": [-2.9, -0.2, 1.7], "range": [2.5, 2.1, 1.8], "range_without_RPBE": [1.1, 0.9, 0.8]}}}, "in_rev-vdW-DF2": {"apart": {"Rh(cyclo[CCH2CH2CHCHCH2CH2CH])*": "Rh to 5 Rh; C to 1 Rh", "Rh*": "Rh to 5 Rh", "cyclo[CCH2CH2CHCHCH2CH2CH]*": "C to 2 Rh (×3); H to 1 Rh (×2); C to 1 Rh"}, "along_the_path": {"before": {"eV_against_the_top_on_the_structures_mesh": -0.97, "parting_Rh1–C13_Å": 2.42, "bonded": "Rh to 5 Rh; C to 2 Rh (×2); C to 1 Rh (×2)"}, "top": {"eV_against_the_top_on_the_structures_mesh": 0.0, "parting_Rh1–C13_Å": 3.12, "bonded": "Rh to 5 Rh; C to 1 Rh (×4)"}, "after": {"eV_against_the_top_on_the_structures_mesh": -0.51, "parting_Rh1–C13_Å": 3.37, "bonded": "Rh to 5 Rh; C to 2 Rh; C to 1 Rh (×3); H to 1 Rh (×2)"}}, "at_the_top": {"bonds_to_the_slab_Å": {"Rh1–Rh(s)": [2.52, 2.55, 2.61, 2.62, 2.65], "C2–Rh(s)": [1.99], "C3–Rh(s)": [2.09], "C11–Rh(s)": [2.17], "C13–Rh(s)": [2.19]}, "own_bonds_Å": {"C2–C3": 1.46, "C3–C5": 1.53, "C5–C8": 1.52, "C8–C11": 1.5, "C11–C13": 1.42, "C13–C15": 1.53, "C2–C18": 1.51, "C15–C18": 1.56}, "bader_charge_e": -0.23, "bader_charges_e": {"Rh1": -0.02, "C2": -0.19, "C3": -0.12, "C5": 0.05, "C8": 0.04, "C11": -0.09, "C13": -0.09, "C15": 0.04, "C18": 0.03}, "work_function_eV": {"clean": 5.15, "with_it": 4.07}, "d_band_centre_of_the_bonded_atoms_when_clean_eV": -1.79, "largest_move_of_a_slab_atom_Å": 0.24, "wavenumbers_cm-1": "108i 78 106 112 117 131 159 176 199 245 294 306 346 379 430 492 531 590 657 705 715 771 805 824 829 861 938 955 960 998 1004 1082 1125 1157 1179 1181 1205 1230 1247 1260 1303 1315 1330 1359 1386 1394 1412 1437 1450 2565 2745 2870 2877 2883 2894 2899 2911 2958 2974 2987", "structure_Å": "Rh1 0.00 0.00 0.71; C2 -4.14 -3.42 0.88; C3 -5.29 -2.56 1.13; H4 -6.26 -3.05 0.91; C5 -5.41 -1.79 2.44; H6 -5.12 -2.45 3.28; H7 -6.48 -1.56 2.59; C8 -4.65 -0.47 2.57; H9 -4.79 -0.08 3.59; H10 -5.18 0.30 1.93; C11 -3.17 -0.44 2.26; H12 -2.74 0.54 2.50; C13 -2.23 -1.50 2.29; H14 -1.22 -1.16 2.59; C15 -2.33 -2.98 2.66; H16 -1.35 -3.41 2.40; H17 -2.40 -3.03 3.77; C18 -3.40 -3.96 2.08; H19 -2.89 -4.89 1.81; H20 -4.14 -4.21 2.86; Rh(s) -1.10 0.94 -1.38; Rh(s) 1.04 -0.78 -1.44; Rh(s) 1.33 1.77 -0.66; Rh(s) -0.34 -2.50 0.02; Rh(s) -2.48 -0.79 0.24; Rh(s) -2.85 -3.32 -0.64; Rh(s) -4.95 -1.59 -0.70"}}, "run_times": ["a search for a fragment's poses with the learned potential PET-MAD (92 atoms): 701 s on 16 vCPUs (AMD EPYC).", "a search for a step's saddles with the learned potential PET-MAD (92 atoms): 2,158 s on 16 vCPUs (AMD EPYC).", "rev-vdW-DF2 search for a saddle and its ends in our DFT code, with the learned potential PET-MAD choosing the steps, 2 runs (92 atoms): 1,301 to 2,670 s each on 16 vCPUs (AMD EPYC, Intel Xeon).", "rev-vdW-DF2 relaxation of a slab in our DFT code (72 atoms): 34 s on 16 vCPUs (AMD EPYC).", "rev-vdW-DF2 single point on a slab in our DFT code, with a search for lower electronic states, 3 runs (72 to 92 atoms): 21 to 539 s each on 16 vCPUs (AMD EPYC, Intel Xeon).", "r²SCAN+rVV10 single point on a slab in our DFT code, with a search for lower electronic states, 2 runs (72 to 92 atoms): 139 to 358 s each on 16 vCPUs (AMD EPYC).", "optB88-vdW single point on a slab in our DFT code, with a search for lower electronic states, 2 runs (72 to 92 atoms): 38 to 320 s each on 16 vCPUs (AMD EPYC, Intel Xeon).", "RPBE single point on a slab in our DFT code, with a search for lower electronic states, 2 runs (72 to 92 atoms): 29 to 68 s each on 16 vCPUs (AMD EPYC).", "searches for saddles and their ends with a learned potential, and not DFT (92 atoms): 43 s on one shared H100.", "rev-vdW-DF2 force constants of an adsorbate by finite differences in our DFT code, 4 runs (92 atoms): 544 to 1,427 s each on 16 vCPUs (AMD EPYC, Intel Xeon)."]}